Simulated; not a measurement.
{"formula": "Na6Co(SO4)4·4H2O", "space_group": "P-1", "property": "orbital make-up of the electronic states", "method": {"name": "r²SCAN+U (U = 2.3 eV on Co), with Löwdin's projections of the states", "program": "our DFT code", "known_error": "In our tests on eleven compounds of Cr to Ni, VASP's U, which acts on other orbitals than our DFT code's, gave the d states 1 to 9 points more of the valence edge, in one made the lowest empty state another band's, and moved the d states' centre up by up to 0.4 eV and the anion's p down by up to 0.6 in the five where those were compared, while another choice of orbitals often changes a share by 10 to 60% of itself."}, "notes": ["Our DFT code projects the states on free atoms' orbitals, made orthogonal by Löwdin's method, and our own script averages over energy, so counts and shares are approximate.", "A shell's centre is the mean energy of the middle 80% of its filled states, over all its element's atoms, and its marks are the means around their 10% and 90% points. Its count includes its share of the bonds, so a formally empty shell has one too.", "What a shell has below the lowest energy that is counted, as in the 2s bands of N, O and F, is left out, so its count can be short.", "Energies are from the valence-band top, and states are counted down to −12 eV. A shell may have gaps between its marks, so its centre is a mean and needn't be a level. Weight in a distant band can pull a mark far out, and the centre too.", "The U lowers the filled states of the shell that it acts on and raises the empty ones, so these figures depend on its size.", "The shares of the highest filled and the lowest empty state are means over any states that are degenerate with them. Those within 0.3 eV can differ, since a flatter band nearby can outweigh that state.", "The rest of the states lies in shells that aren't named, such as most elements' outer s, or in no orbital, as between the atoms. Most metals' empty p shells aren't projected on, so their neighbours' counts and shares take in part of that weight.", "The remaining notes are on the crystal's structure and ground state.", "In our tests on oxides, the gap in r²SCAN with a U missed measured ones by 0.5 eV on average, and was about as often too wide as too narrow.", "r²SCAN+U can choose the wrong magnetic order, or give one to a crystal that really has none."], "caution": "The crystal's structure or ground state is in some doubt; see the notes after the results.", "structure": {"cell": {"a": 5.891, "b": 6.765, "c": 11.349, "alpha": 107.06, "beta": 95.61, "gamma": 102.82}, "sites": [["Na", "2i", 0.0543, 0.7302, 0.6392], ["Na", "2i", 0.4087, 0.2384, 0.5361], ["Na", "2i", 0.4215, 0.8063, 0.1822], ["Co", "1a", 0, 0, 0], ["H", "2i", 0.111, 0.6299, 0.9132], ["H", "2i", 0.1656, 0.2711, 0.8874], ["H", "2i", 0.31, 0.8116, 0.91], ["H", "2i", 0.3308, 0.3304, 0.0198], ["S", "2i", 0.0264, 0.7701, 0.337], ["S", "2i", 0.3945, 0.2991, 0.2404], ["O", "2i", 0.0066, 0.6428, 0.2024], ["O", "2i", 0.045, 0.3726, 0.5885], ["O", "2i", 0.1319, 0.0863, 0.653], ["O", "2i", 0.1556, 0.1475, 0.1831], ["O", "2i", 0.207, 0.7715, 0.9674], ["O", "2i", 0.2556, 0.2131, 0.9418], ["O", "2i", 0.2782, 0.8934, 0.3832], ["O", "2i", 0.391, 0.3953, 0.374], ["O", "2i", 0.426, 0.8257, 0.7774], ["O", "2i", 0.4443, 0.4642, 0.1788]], "relaxed_in": "r²SCAN+U (U = 2.3 eV on Co)", "starting_structure": "a calculated one from the Open Quantum Materials Database"}, "values": {"filled_shells": {"Co 3d": {"electrons_per_atom": 7.2, "centre_eV": -1.91, "lower_mark_eV": -4.9, "upper_mark_eV": 0.0}, "H 1s": {"electrons_per_atom": 0.4, "centre_eV": -7.38, "lower_mark_eV": -8.7, "upper_mark_eV": -4.6}, "S 3p": {"electrons_per_atom": 1.2, "centre_eV": -6.1, "lower_mark_eV": -6.9, "upper_mark_eV": -4.3}, "O 2p": {"electrons_per_atom": 5.0, "centre_eV": -3.17, "lower_mark_eV": -7.1, "upper_mark_eV": -0.5}}, "shares_within_0.3_eV_of_the_valence_band_top_percent": {"O 2p": 54, "Co 3d": 45, "the rest": 1}, "shares_within_0.3_eV_of_the_conduction_band_bottom_percent": {"Co 3d": 96, "O 2p": 3, "the rest": 1}, "shares_of_the_highest_filled_state_percent": {"Co 3d": 81, "O 2p": 18, "the rest": 1}, "shares_of_the_lowest_empty_state_percent": {"Co 3d": 96, "O 2p": 2, "the rest": 1}, "other_spins_edge_below_the_valence_band_top_eV": 0.05, "other_spins_edge_above_the_conduction_band_bottom_eV": 1.47, "top_and_bottom_have_opposite_spins": false}, "ground_state": {"method": "r²SCAN+U", "program": "our DFT code", "energy_above_hull_meV_per_atom": 0, "magnetic_order": "ferromagnetic", "kind_of_order_is_decided_in_this_method": false}, "notes_on_the_results": {"notes": ["The remaining notes are on the crystal's structure and ground state.", "The magnetic order is undecided, since the lowest states are too close to rank with confidence.", "The electrons with a U may settle in several states, and this is the lowest that a search found in this cell."]}, "run_times": {"this_property": ["Our DFT code, r²SCAN+U single point with density of states (39 atoms, 60 k-points, 540-point k-mesh for the density of states, spin-polarised): 2.7 min on 16 vCPUs (AMD EPYC)."]}}